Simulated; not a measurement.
{"material": "amorphous In₇₉Si₂₁ oxide", "family": "amorphous oxide semiconductors", "design": {"base": "In", "second": "Si", "second_percent": 21, "third": null, "third_percent": 0, "fourth": null, "fourth_percent": 0}, "nominal_atomic_percent": {"In": 30.33, "O": 61.61, "Si": 8.06}, "method": "One cell of this glass, which learned potentials quenched from the melt and DFT then relaxed. One cell's values scatter about the glass's. Springs kept the hot anions from pairing. So fast a quench leaves more disorder than a real glass has, and the composition may really crystallise or unmix. VASP then calculated the cells in r²SCAN+rVV10 at one k-point, without spin. A cell counts as relaxed if no force is over 0.15 eV/Å. A learned potential proposes how the ions follow a strain or a field, and directions in which it slides are pinned. That can leave one cell's modulus a fifth too high. The moduli are Voigt's averages, an upper bound. Neighbours are counted within 1.32 times the cation's usual distance to its three nearest anions, and their means are over the cations. The mean bond length averages each kind of bond's median. The formation energy is from the elements' crystals and molecules, whose runs had their own cutoff and k-meshes, with no correction. The electrons' responses are plain r²SCAN's. The spectrum is of independent electrons on a finer mesh, with the empty bands raised by HSE06's shift. Tauc's line is fitted where α is 30,000 to 200,000 per cm, and no gap is given where it ends well below the cells' lowest transitions. The index is at 633 nm, from ε∞ in a finite field, with that spectrum's dispersion.", "check_against_measurements": {"summary": "Against measurements on dense films and bulk glasses of oxides and oxynitrides, this method's mean error, and its root-mean-square error in a change, were: density 1% low and 5% (45 cases); Young's modulus 18% low and 21% (29 cases); index 1% high and 3% (34 cases); dielectric constant κ 3% low and 37% (76 cases); Tauc gap 13% low and 23% (31 cases, and 1 with no value). Over amorphous materials of all sorts, they were 1% high and 2% for 50 bond lengths, and 1% high and 13% for 53 coordination numbers. No formation energy or thermal conductivity was compared.", "properties": {"density": {"bar": "met", "least_change_taken_as_resolved": "12%"}, "Young's modulus": {"bar": "missed, with an error in a change of 21% (23% among films), against a bar of 11% and 64% for predicting no change", "least_change_taken_as_resolved": "26%"}, "refractive index": {"bar": "missed, with an error in a change of 4.1% among films, against a bar of 3.5% and 19% for predicting no change", "least_change_taken_as_resolved": "7%"}, "dielectric constant κ": {"bar": "missed, with an error in a change of 37% (45% among films), against a bar of 15% and 90% for predicting no change", "least_change_taken_as_resolved": "57%"}, "mean bond length": {"bar": "missed, with an error in a change of 2.7% among films, against a bar of 2% and 22% for predicting no change", "least_change_taken_as_resolved": "4%"}, "mean coordination number": {"bar": "missed, with an error in a change of 13% (15% among films), against a bar of 10% and 69% for predicting no change", "least_change_taken_as_resolved": "17%"}}}, "atoms_in_the_cell": {"In": 30, "O": 61, "Si": 8}, "density_g_per_cm3": 5.959, "mean_coordination": 5.316, "mean_bond_length_angstrom": 2.091, "formation_energy_ev_per_atom": -2.057, "failures": ["It gave no elastic constants. They came out unstable, which this method's noise can cause."], "structure_from_the_learned_potential": {"cubic_cell_side_angstrom": 10.958, "positions_angstrom": {"In": [[3.259, 2.522, 0.559], [5.811, 3.954, 9.774], [9.656, 9.29, 3.974], [9.209, 10.929, 1.215], [5.244, 3.901, 2.486], [10.277, 1.115, 6.704], [1.113, 0.279, 2.296], [5.157, 4.058, 6.024], [10.391, 7.524, 1.335], [7.913, 5.681, 3.935], [1.091, 9.825, 9.582], [7.353, 5.929, 7.599], [8.334, 3.376, 1.526], [9.071, 8.681, 9.223], [4.033, 0.248, 3.474], [2.325, 4.141, 8.428], [2.164, 7.787, 2.868], [8.304, 0.99, 9.197], [10.261, 6.465, 6.246], [6.011, 0.965, 0.7], [4.352, 7.658, 8.667], [0.202, 5.984, 9.478], [4.487, 0.925, 8.805], [2.29, 6.28, 5.931], [3.845, 9.431, 0.473], [0.207, 1.92, 10.241], [2.268, 2.963, 4.77], [7.522, 1.657, 4.116], [6.885, 8.103, 1.549], [5.148, 7.37, 4.838]], "O": [[7.605, 1.221, 2.056], [2.292, 5.711, 10.089], [10.129, 0.292, 3.014], [0.434, 8.863, 2.689], [5.807, 9.742, 0.991], [6.198, 9.188, 6.086], [3.817, 3.057, 9.525], [4.05, 0.555, 10.824], [3.812, 1.359, 6.873], [3.3, 6.728, 4.145], [9.221, 2.261, 5.268], [0.29, 10.753, 0.301], [9.244, 6.876, 8.072], [7.697, 4.992, 9.577], [0.519, 5.36, 4.925], [6.334, 6.848, 3.08], [2.866, 9.897, 2.252], [1.394, 2.019, 0.988], [9.078, 7.318, 4.716], [6.352, 1.634, 9.532], [7.87, 7.466, 10.695], [5.641, 4.714, 7.897], [0.71, 6.179, 2.366], [6.212, 3.208, 0.692], [1.261, 1.883, 6.494], [3.97, 7.242, 6.725], [2.079, 10.241, 6.486], [10.382, 0.579, 8.733], [10.519, 10.226, 5.708], [6.396, 5.843, 5.562], [5.689, 0.667, 4.722], [2.233, 1.013, 3.983], [8.326, 10.268, 10.464], [7.626, 5.38, 1.278], [0.179, 8.993, 7.921], [7.949, 10.044, 7.878], [1.194, 3.638, 3.189], [5.237, 9.313, 3.814], [7.151, 3.673, 3.365], [2.985, 4.257, 6.457], [4.548, 1.809, 2.139], [0.913, 7.971, 5.599], [3.757, 4.622, 1.121], [5.23, 9.92, 8.444], [9.624, 4.618, 3.046], [9.208, 2.073, 0.099], [8.809, 8.766, 2.029], [6.505, 7.775, 8.215], [4.231, 3.65, 4.253], [0.537, 3.728, 9.299], [4.823, 6.241, 10.219], [6.848, 2.798, 6.0], [8.723, 4.756, 6.299], [8.844, 2.482, 7.77], [9.84, 5.717, 0.094], [2.146, 0.628, 8.736], [2.932, 8.795, 9.709], [0.99, 5.886, 7.581], [7.842, 10.38, 4.389], [3.319, 7.316, 1.139], [10.871, 8.048, 10.317]], "Si": [[8.375, 3.172, 6.386], [8.218, 5.877, 10.828], [2.324, 0.782, 7.104], [3.498, 5.981, 0.206], [6.518, 9.321, 7.692], [0.256, 4.924, 3.352], [6.305, 10.111, 4.753], [0.725, 9.329, 6.441]]}}, "structure_relaxed_by_dft": {"cubic_cell_side_angstrom": 10.898, "positions_angstrom": {"In": [[3.089, 2.72, 0.74], [5.751, 3.895, 9.795], [9.648, 9.232, 3.954], [9.086, 10.8, 1.182], [5.267, 4.15, 2.566], [10.341, 1.023, 6.669], [1.018, 0.31, 2.288], [5.059, 3.613, 6.15], [10.306, 7.631, 1.233], [7.929, 5.487, 3.891], [0.976, 9.8, 9.41], [7.245, 5.859, 7.572], [8.273, 3.216, 1.54], [8.643, 8.528, 9.223], [3.842, 0.675, 3.627], [2.289, 4.118, 8.429], [2.097, 7.84, 3.066], [8.171, 0.943, 9.123], [10.17, 6.27, 6.175], [5.838, 0.977, 0.796], [4.232, 7.797, 8.689], [0.161, 6.074, 9.341], [4.338, 0.937, 8.907], [2.35, 6.284, 5.947], [3.681, 9.456, 0.665], [0.137, 1.912, 10.152], [2.112, 3.249, 4.721], [7.632, 1.522, 4.104], [6.661, 7.972, 1.708], [5.17, 7.11, 4.817]], "O": [[7.499, 1.098, 2.045], [2.218, 5.774, 10.029], [9.942, 0.366, 3.006], [0.414, 8.977, 2.573], [5.704, 9.643, 0.941], [5.999, 9.129, 6.022], [3.718, 3.067, 9.583], [3.862, 0.612, 0.016], [3.952, 1.593, 6.813], [3.33, 6.556, 4.103], [9.292, 2.198, 5.29], [0.239, 10.669, 0.301], [9.152, 6.857, 7.979], [7.64, 4.96, 9.573], [0.609, 5.197, 4.858], [6.074, 6.246, 2.93], [2.916, 9.95, 2.569], [1.249, 2.033, 0.976], [9.103, 7.188, 4.634], [6.234, 1.63, 9.543], [7.724, 7.354, 10.786], [5.617, 4.55, 7.879], [0.583, 6.357, 2.417], [6.179, 3.246, 0.777], [1.309, 1.999, 6.453], [4.008, 7.224, 6.751], [2.373, 10.391, 6.087], [10.366, 0.425, 8.669], [10.676, 10.12, 5.638], [6.48, 5.724, 5.564], [5.664, 0.419, 4.454], [1.968, 1.297, 3.932], [8.144, 10.183, 10.385], [7.767, 5.241, 1.37], [0.878, 8.754, 7.63], [7.812, 10.088, 7.756], [1.479, 3.898, 2.877], [5.854, 8.76, 3.606], [7.18, 3.505, 3.411], [2.976, 4.285, 6.486], [4.462, 1.992, 2.161], [1.279, 8.042, 5.163], [3.739, 4.732, 1.121], [5.093, 9.913, 8.361], [9.674, 4.444, 3.036], [9.087, 1.983, 0.045], [8.652, 8.676, 2.086], [6.521, 7.818, 8.213], [4.229, 3.486, 4.294], [0.476, 3.724, 9.233], [4.737, 6.396, 10.211], [6.887, 2.571, 6.009], [8.711, 4.638, 6.315], [8.871, 2.4, 7.801], [9.845, 5.765, 0.065], [2.222, 0.603, 8.494], [2.839, 8.875, 9.785], [0.923, 5.856, 7.454], [7.934, 10.315, 4.628], [3.15, 7.374, 1.227], [10.625, 8.12, 10.093]], "Si": [[8.392, 3.052, 6.403], [8.207, 5.796, 10.839], [2.465, 0.923, 6.903], [3.408, 6.086, 0.238], [6.388, 9.337, 7.589], [0.317, 4.952, 3.211], [6.387, 9.873, 4.633], [1.117, 9.31, 6.162]]}}, "run_times": ["melt and quench on the learned potential PET-MAD-S 1.6 (with VASP's single points, to correct its pressure), 6 runs (99 atoms): 3,553 to 6,189 s each on 16 vCPUs (AMD EPYC).", "r²SCAN+rVV10 relaxation in VASP, 6 runs (99 atoms): 759 to 3,413 s each on 16 vCPUs (AMD EPYC, Intel Xeon).", "r²SCAN response to a field in VASP, 4 runs (99 atoms): 1,328 to 1,754 s each on 16 vCPUs (AMD EPYC, Intel Xeon).", "r²SCAN+rVV10 force constants in VASP, 4 runs (99 atoms): 686 to 842 s each on 16 vCPUs (AMD EPYC, Intel Xeon).", "r²SCAN+rVV10 elastic constants in VASP, 5 runs (99 atoms): 1,048 to 3,161 s each on 16 vCPUs (AMD EPYC, Intel Xeon).", "HSE06 levels in VASP, 4 runs (99 atoms): 162 to 336 s each on 16 vCPUs (AMD EPYC, Intel Xeon).", "r²SCAN optical spectrum in VASP, 4 runs (99 atoms): 895 to 2,230 s each on 16 vCPUs (AMD EPYC, Intel Xeon).", "r²SCAN+rVV10 elastic constants in VASP, with no result: 1,117 s on 16 vCPUs (Intel Xeon)."]}